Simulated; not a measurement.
{"formula": "Ba6Te3SI2", "space_group": "C2/m", "property": "Bader charges", "method": {"name": "r²SCAN+rVV10, with Bader's analysis of the density", "program": "our DFT code", "known_error": "In our tests on over 100 crystals, our DFT code's and VASP's mean charges of an element differed by 0.01 e in the median, and by about 0.3 e at most, in perchlorates, where our DFT code's match a calculation with all the electrons."}, "notes": ["A Bader charge is not an oxidation state: in a salt it's usually smaller, and in an alloy it also counts how the atoms share the space.", "Our own script averages the atoms' charges, and gives any maximum of the density on a bond between two like atoms of a non-metal or metalloid to those atoms.", "Electrons between the atoms, as in an electride, count as an atom's unless the density has a maximum there.", "The values leave out spin–orbit coupling."], "structure": {"cell": {"a": 8.503, "b": 14.674, "c": 8.288, "beta": 109.89}, "sites": [["Ba", "4i", 0.276, 0, 0.7535], ["Ba", "8j", 0.2369, 0.3452, 0.7476], ["Te", "2a", 0, 0, 0], ["Te", "4g", 0, 0.3247, 0], ["S", "2d", 0, 0.5, 0.5], ["I", "4h", 0, 0.1649, 0.5]], "relaxed_in": "r²SCAN+rVV10", "starting_structure": "a calculated one from the Alexandria database"}, "values": {"mean_charges_e": {"Ba": 1.32, "Te": -1.49, "S": -1.57, "I": -0.92}, "mean_basin_volumes_Å3": {"Ba": 30.2, "Te": 54.0, "S": 41.1, "I": 50.9}}, "ground_state": {"method": "r²SCAN+rVV10", "program": "our DFT code", "energy_above_hull_meV_per_atom": 25, "magnetic_order": "none"}, "run_times": {"this_property": ["Our DFT code, r²SCAN+rVV10 single point with Bader charges (12 atoms, 192 k-points): 41 s on 16 vCPUs (Intel Xeon)."]}}